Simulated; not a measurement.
{"formula": "CaHgGe", "space_group": "P6_3mc", "property": "orbital make-up of the electronic states", "method": {"name": "r²SCAN, with Löwdin's projections of the states", "program": "our DFT code", "known_error": "In our tests on 61 crystals, our DFT code and VASP agreed within 0.05 eV on a centre and 1 point on a share nine times in ten, but another choice of orbitals often changes a share by 10 to 60% of itself, and typically moves a centre by 0.1 eV, or by 0.3 for an early metal's d and 0.7 for a metal's p."}, "notes": ["Our DFT code projects the states on free atoms' orbitals, made orthogonal by Löwdin's method, and our own script averages over energy, so counts and shares are approximate.", "A shell's centre is the mean energy of the middle 80% of its filled states, over all its element's atoms, and its marks are the means around their 10% and 90% points. Its count includes its share of the bonds, so a formally empty shell has one too.", "Energies are from the Fermi level, and states are counted down to −17 eV. A shell may have gaps between its marks, so its centre is a mean and needn't be a level. Weight in a distant band can pull a mark far out, and the centre too.", "Densities of states are of both spins, and are converged to about 5%, except beside narrow peaks and in dips. Those at the Fermi level are averaged over about 0.1 eV, so beside a steep edge they take in its tail.", "The rest of the states lies in shells that aren't named, such as most elements' outer s, or in no orbital, as between the atoms. Most metals' empty p shells aren't projected on, so their neighbours' counts and shares take in part of that weight.", "The empty d shell of Ca is projected on for the shares, and not for the counts.", "The d shell of Ca is wide enough to take in part of the neighbours' states, so its weight at the Fermi level can be too high.", "These states are calculated without spin–orbit coupling, which would split Hg 5d."], "caution": "The crystal's structure or ground state is in some doubt; see the notes after the results.", "structure": {"cell": {"a": 4.593, "c": 7.637}, "sites": [["Ca", "2a", 0, 0, 0], ["Hg", "2b", "1/3", "2/3", 0.2147], ["Ge", "2b", "1/3", "2/3", 0.8021]], "relaxed_in": "r²SCAN", "starting_structure": "a calculated one, made by putting other elements into a structure from the Materials Project or the Crystallography Open Database and relaxing it with the learned potential PET-OMat"}, "values": {"filled_shells": {"Hg 5d": {"electrons_per_atom": 9.9, "centre_eV": -8.36, "lower_mark_eV": -8.9, "upper_mark_eV": -7.8}, "Ge 4s": {"electrons_per_atom": 1.7, "centre_eV": -8.96, "lower_mark_eV": -10.5, "upper_mark_eV": -4.6}, "Ge 4p": {"electrons_per_atom": 4.0, "centre_eV": -2.81, "lower_mark_eV": -6.8, "upper_mark_eV": -1.2}}, "states_at_the_fermi_level_per_eV_per_atom": 0.036, "mean_states_per_eV_per_atom_in_ranges_from_the_fermi_level": {"−1.5 to 0 eV": 0.2, "−0.3 to 0 eV": 0.044, "0 to 0.3 eV": 0.091, "0 to 1.5 eV": 0.48}, "shares_at_the_fermi_level_percent": {"Ge 4p": 54, "Ca 3d": 17, "Ge 4s": 6, "Hg 5d": 4, "the rest": 19}, "states_at_the_fermi_level_per_eV_per_atom_of_its_element": {"Ca 3d": 0.018, "Hg 5d": 0.004, "Ge 4s": 0.007, "Ge 4p": 0.057}}, "ground_state": {"method": "r²SCAN", "program": "our DFT code", "energy_above_hull_meV_per_atom": 0, "magnetic_order": "none"}, "notes_on_the_results": {"notes": ["Within 1.5 eV of the Fermi level the density of states, per eV and atom and averaged over about 0.1 eV, is highest (0.86) at +0.75 eV. It stays above half of that from +0.48 to +1.23 eV. Within 1.5 eV of the Fermi level it is lowest (0.034) at −0.05 eV.", "The remaining notes are on the crystal's structure and ground state.", "Learned potentials relaxed some other structures of this formula and put them higher, and DFT didn't calculate them, so one may still be lower."]}, "run_times": {"this_property": ["Our DFT code, r²SCAN single point with density of states, 2 runs (6 atoms, 405 k-points, 2,601-point k-mesh for the density of states): 62 to 69 s each on 4 vCPUs (Intel Xeon).", "Of these, the runs added for the analysis of the shells (methods run: r²SCAN) used 4.6 vCPU-minutes.", "Of these, the runs added for the analysis of the Fermi level (methods run: r²SCAN) used 4.1 vCPU-minutes.", "A calculation may also rest on runs that weren't added for it."]}}